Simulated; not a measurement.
{"step": "SiClOH* → SiOH* + Cl*", "face": "Mo₅Si₃(110)", "about": "Part of a network of reactions for the thermal atomic layer deposition of Mo5Si3 on itself. The slab was cut from the crystal at rev-vdW-DF2's lattice (a = 9.661, c = 4.905 Å), and is 6.8 Å thick, with its lowest 39% of atoms held and Si outermost. In rev-vdW-DF2 it had the lowest surface energy of 18 endings of 3 low-index faces that aren't polar, each in its smallest cell, at chemical potentials midway between those of the film's equilibria with its two neighbouring solids. In rev-vdW-DF2's tests of this slab with Cl, CO and an adatom, a finer k-mesh than the energies' moved an energy of adsorption by up to 0.01 eV (0.7%), a wider cell (where the site was the same) by 0.010 eV (0.5%), and more held layers by 0.11 eV (5.8%), where the percentages are of those energies' mean size.", "method": "Plane-wave PAW DFT in our DFT code. rev-vdW-DF2 made the structures and vibrations, from starts that learned potentials proposed, and r²SCAN+rVV10, optB88-vdW and RPBE are single points on those structures. optB88-vdW is close kin to rev-vdW-DF2, so their agreement shows little, and RPBE has no dispersion, so it binds large fragments too weakly. A star marks what is adsorbed. Each fragment is alone in its cell on a clean face, where a film that grows is crowded and rough. Energies are electronic, with no zero-point energy unless they say so. The slab is Mo30Si24, with its lowest 21 atoms held, in a cell of 1.01 nm² by 22.5 Å, with a dipole correction. Its k-mesh is 2×2 shifted for structures and 3×3 for energies, which are extrapolated from a Gaussian smearing of 0.2 eV. Each energy had a search for lower electronic states. rev-vdW-DF2's also tested for a magnet, and the other methods have spin only where it found one. Wavenumbers are with the slab held still, so by the reduced mass the stretch of a bond to one of its atoms is too low, by up to about half where that atom is much the lighter. Reactants and products are each at their lowest found, and apart, from runs that aren't among those timed here. Atoms count as bonded within 1.22 times the sum of their covalent radii plus 0.1 Å, and hollows of different stacking aren't told apart.", "search": "The learned potential PET-MAD began 18 scans and 40 guesses with the bonds half made, and refined the lowest, which it also tried at 24 other places. Another learned potential climbed from 32 copies of the lowest tops. DFT tried 3 of the lowest paths, and a lower one may exist. Moves between sites and conformers are taken to be faster than the step. One calculator jumped between all these structures, which is the likely cause of any warning on its trajectory's energy.", "known_errors": ["Against 15 barriers of small molecules on Ru, Rh, Ir and NiAl, derived from measurements (three are those of functionals that match molecular beams, one of them RPBE), the mean absolute error was 0.41 eV (46% of the mean size) in rev-vdW-DF2, 0.50 (55%) in r²SCAN+rVV10, 0.35 (39%) in optB88-vdW and 0.16 (18%) in RPBE. On average rev-vdW-DF2 put the 7 from the gas 0.56 eV (77%) too low, the 5 splittings on the surface 0.29 eV (31%) too low and the 3 recombinations 0.28 eV (22%) too high. In rev-vdW-DF2, 29 differences between them of over 0.2 eV (0.87 on average) were 58% off, and 86% had the right sign. So rev-vdW-DF2 missed our pass mark (0.2 eV and 25%, with differences under 50% off and 85% right in sign). RPBE met it. Trends between faces are barely tested. No measured case had a halogen, a precursor or a large ligand, or was on Mo or a silicide.", "A random 162 steps were searched again on PET-MAD alone, about three times as hard and from another seed. In rev-vdW-DF2 its top was over 0.1 eV lower (about 14% of a typical barrier) in 24, and that much higher in 11. Only 10 of the lower ones were converged saddles that lead to the products, and those were at most 0.5 eV lower.", "As a test of the program alone, VASP made r²SCAN+rVV10 single points on the same structures for 1099 steps of smaller fragments without spin. Its barriers differed from our DFT code's by a mean 0.004 eV (0.6% of their mean size), and by at most 0.03."], "outcome": "The top is a saddle that was converged on DFT's forces, with a negative curvature along its mode. DFT relaxations from its two sides gave the structures before and after it. Those could stop at 0.05 eV/Å, so either may be a shelf and no true minimum.", "top_above_the_reactants_eV": {"rev-vdW-DF2": 0.73, "r²SCAN+rVV10": 0.84, "optB88-vdW": 0.76, "RPBE": 0.88, "range": "0.15 eV, 19% of their mean size (0.11 eV without RPBE)"}, "reaction_energy_eV": {"rev-vdW-DF2": -0.33, "r²SCAN+rVV10": -0.34, "optB88-vdW": -0.29, "RPBE": -0.18, "range": "0.16 eV, 56% of their mean size (0.05 eV without RPBE)", "signs": "agree"}, "rates": {"about": "By transition-state theory, at kT/h over the highest in free energy of the top and the two sides, with no tunnelling, diffusion or count of equivalent paths. Where two fragments meet, a constant is per site, and is to be multiplied by both coverages. The adsorbate's atoms vibrate harmonically on a rigid slab, with imaginary modes and those under 50 cm⁻¹ raised to that, which understates the entropy of what is loosely bound.", "°C": [200, 300, 400], "forward": {"rev-vdW-DF2_zero_point_change_to_the_top_eV": -0.02, "rev-vdW-DF2_prefactor_over_the_top_at_300_°C_per_s": "2.7e+12", "log10_rate_constant_per_s": {"rev-vdW-DF2": [4.7, 6.1, 7.1], "r²SCAN+rVV10": [3.6, 5.2, 6.3], "optB88-vdW": [4.4, 5.8, 6.8], "RPBE": [3.1, 4.8, 5.9], "range": [1.6, 1.3, 1.2], "range_without_RPBE": [1.1, 0.9, 0.8]}}, "backward": {"rev-vdW-DF2_zero_point_change_to_the_top_eV": -0.02, "rev-vdW-DF2_prefactor_over_the_top_at_300_°C_per_s": "5.7e+12", "log10_rate_constant_per_s": {"rev-vdW-DF2": [1.6, 3.6, 4.9], "r²SCAN+rVV10": [0.3, 2.5, 4.0], "optB88-vdW": [1.7, 3.6, 5.0], "RPBE": [1.6, 3.5, 4.9], "range": [1.4, 1.1, 1.0], "range_without_RPBE": [1.4, 1.1, 1.0]}}}, "in_rev-vdW-DF2": {"apart": {"SiClOH*": "Si to 2 Mo", "Cl*": "Cl to 2 Mo", "SiOH*": "Si to 2 Mo and 1 Si"}, "along_the_path": {"before": {"eV_against_the_top_on_the_structures_mesh": -0.7, "parting_Si3–Cl4_Å": 2.11, "bonded": "Si to 2 Mo"}, "top": {"eV_against_the_top_on_the_structures_mesh": 0.0, "parting_Si3–Cl4_Å": 2.96, "bonded": "Si to 2 Mo; Cl to 1 Si"}, "after": {"eV_against_the_top_on_the_structures_mesh": -1.04, "parting_Si3–Cl4_Å": 5.44, "bonded": "Si to 2 Mo and 1 Si; Cl to 2 Mo"}}, "at_the_top": {"bonds_to_the_slab_Å": {"Si3–Mo(s)": [2.4, 2.41], "Cl4–Si(s)": [2.29]}, "own_bonds_Å": {"O1–H2": 0.97, "O1–Si3": 1.64}, "bader_charge_e": -0.56, "bader_charges_e": {"O1": -1.37, "H2": 0.58, "Si3": 0.93, "Cl4": -0.7}, "work_function_eV": {"clean": 4.92, "with_it": 4.73}, "d_band_centre_of_the_bonded_atoms_when_clean_eV": -0.32, "largest_move_of_a_slab_atom_Å": 0.16, "wavenumbers_cm-1": "97i 49 91 110 159 210 272 285 310 768 904 3694", "structure_Å": "O1 0.00 0.00 2.66; H2 0.56 0.63 3.14; Si3 -0.21 0.25 1.05; Cl4 -2.35 2.26 1.40; Mo(s) 0.74 1.33 -0.88; Mo(s) -1.20 -0.77 -0.88; Si(s) -2.03 1.95 -0.84"}}, "run_times": ["a search for a fragment's poses with the learned potential PET-MAD (58 atoms): 450 s on 16 vCPUs (Intel Xeon).", "a search for a step's saddles with the learned potential PET-MAD (58 atoms): 1,167 s on 16 vCPUs (Intel Xeon).", "rev-vdW-DF2 search for a saddle and its ends in our DFT code, with the learned potential PET-MAD choosing the steps, 2 runs (58 atoms): 288 to 1,428 s each on 16 vCPUs (AMD EPYC, Intel Xeon).", "rev-vdW-DF2 relaxation of a slab in our DFT code (54 atoms): 20 s on 16 vCPUs (AMD EPYC).", "rev-vdW-DF2 single point on a slab in our DFT code, with a search for lower electronic states, 3 runs (54 to 58 atoms): 14 to 216 s each on 16 vCPUs (AMD EPYC, Intel Xeon).", "r²SCAN+rVV10 single point on a slab in our DFT code, with a search for lower electronic states, 2 runs (54 to 58 atoms): 105 to 193 s each on 16 vCPUs (Intel Xeon).", "optB88-vdW single point on a slab in our DFT code, with a search for lower electronic states, 2 runs (54 to 58 atoms): 19 to 62 s each on 16 vCPUs (AMD EPYC, Intel Xeon).", "RPBE single point on a slab in our DFT code, with a search for lower electronic states, 2 runs (54 to 58 atoms): 16 to 29 s each on 16 vCPUs (AMD EPYC).", "searches for saddles and their ends with a learned potential, and not DFT (58 atoms): 23 s on one shared H100.", "rev-vdW-DF2 force constants of an adsorbate by finite differences in our DFT code (58 atoms): 309 s on 16 vCPUs (AMD EPYC)."]}